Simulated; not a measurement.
{"fragment": "cyclo[CH2CH2CH2CHCH]", "formula": "C5H8", "face": "δ-Ni₂Si(100)", "about": "Part of a network of reactions for the thermal atomic layer deposition of Ni2Si on itself. The slab was cut from the crystal at rev-vdW-DF2's lattice (a = 5.016, b = 3.715, c = 7.040 Å), and is 6.9 Å thick, with its lowest 44% of atoms held and Ni outermost. In rev-vdW-DF2 it had the lowest surface energy, by only 1 to 3%, of 57 endings of 9 low-index faces that aren't polar, each in its smallest cell, at chemical potentials midway between those of the film's equilibria with its two neighbouring solids. In rev-vdW-DF2's tests of this slab with Cl, CO and an adatom, a finer k-mesh than the energies' moved an energy of adsorption by up to 0.007 eV (0.5%), a wider cell (where the site was the same) by 0.009 eV (0.7%), and more held layers by 0.07 eV (5.0%), where the percentages are of those energies' mean size. The film is taken to be this form of the crystal, though it may grow in another, or be amorphous.", "method": "Plane-wave PAW DFT. rev-vdW-DF2 made the structures and vibrations, from starts that learned potentials proposed, and r²SCAN+rVV10, optB88-vdW and RPBE are single points on those structures. optB88-vdW is close kin to rev-vdW-DF2, so their agreement shows little, and RPBE has no dispersion, so it binds large fragments too weakly. A star marks what is adsorbed. Each fragment is alone in its cell on a clean face, where a film that grows is crowded and rough. Energies are electronic, with no zero-point energy unless they say so. The slab is Ni48Si24, with its lowest 32 atoms held, in a cell of 1.05 nm² by 22.5 Å, with a dipole correction. Its k-mesh is 2×2 shifted for structures and 3×3 for energies, which are extrapolated from a Gaussian smearing of 0.2 eV. Each energy had a search for lower electronic states. rev-vdW-DF2's also tested for a magnet, and the other methods have spin only where it found one. Free molecules and solids were relaxed in rev-vdW-DF2 too, in cells and meshes of their own, and each method has one cutoff for them and the slab. Atoms count as bonded within 1.22 times the sum of their covalent radii plus 0.1 Å, and hollows of different stacking aren't told apart. Wavenumbers are with the slab held still, so by the reduced mass the stretch of a bond to one of its atoms is too low, by up to about half where that atom is much the lighter.", "search": "The learned potential PET-MAD relaxed 112 starts, which were made by docking it at random sites. It then tried 96 changes to the lowest. Another learned potential relaxed 144 more starts. DFT relaxed 5 of the proposed structures.", "known_errors": ["Against 9 binding energies of H, O and small molecules on Ru, Rh and Ir, derived from measurements, the mean absolute error was 0.33 eV (29% of the mean size) in rev-vdW-DF2, 0.49 (43%) in r²SCAN+rVV10, 0.33 (29%) in optB88-vdW and 0.29 (25%) in RPBE. In rev-vdW-DF2, all of them were too strong. RPBE's error is mostly that of NH₃ and two alkanes, which it binds too weakly or not at all. In rev-vdW-DF2, 7 differences between them of over 0.2 eV (0.61 on average) were 25% off, and 100% had the right sign. So rev-vdW-DF2 missed our pass mark (0.2 eV and 25%, with differences under 50% off and 85% right in sign). Trends between faces are barely tested. No measured case had a halogen, a precursor or a large ligand, or was on Mo or a compound.", "A random 75 early fragments were searched again, about three times as hard and from another seed. In rev-vdW-DF2 that found a state over 0.1 eV lower (3% of a mean formation energy) in 6 of them, by at most 0.8 eV. The larger ones among them had had about 50 to 65 starts on PET-MAD, where later ones have 112."], "adsorption_energy_eV": {"reaction": "cyclo[CH2CH2CH2CHCH](g) → cyclo[CH2CH2CH2CHCH]*", "rev-vdW-DF2": -1.57, "r²SCAN+rVV10": -1.78, "optB88-vdW": -1.56, "RPBE": -0.53, "range": "1.25 eV, 92% of their mean size (0.22 eV without RPBE)", "signs": "agree"}, "formation_energy_eV": {"reaction": "5 CH4(g) → cyclo[CH2CH2CH2CHCH]* + 6 H2(g)", "rev-vdW-DF2": 3.24, "r²SCAN+rVV10": 3.65, "optB88-vdW": 3.24, "RPBE": 4.84, "range": "1.60 eV, 43% of their mean size (0.41 eV without RPBE)", "signs": "agree"}, "desorption": {"about": "Whole, by detailed balance with an ideal gas, assuming that every collision sticks with no barrier, on 15 sites a nm². It may react sooner. The adsorbate's atoms vibrate harmonically on a rigid slab, with imaginary modes and those under 50 cm⁻¹ raised to that, which understates the entropy of what is loosely bound.", "°C": [200, 300, 400], "rev-vdW-DF2_zero_point_change_on_adsorbing_eV": 0.01, "free_energy_of_adsorption_at_10_Pa_eV": {"rev-vdW-DF2": [-0.25, 0.02, 0.28], "r²SCAN+rVV10": [-0.46, -0.19, 0.08], "optB88-vdW": [-0.24, 0.03, 0.3], "RPBE": [0.79, 1.06, 1.33]}, "log10_rate_constant_per_s": {"rev-vdW-DF2": [1.3, 4.1, 6.0], "r²SCAN+rVV10": [-0.9, 2.3, 4.5], "optB88-vdW": [1.5, 4.2, 6.1], "RPBE": [12.4, 13.3, 13.8], "range": [13.3, 11.0, 9.3], "range_without_RPBE": [2.4, 1.9, 1.6]}}, "in_rev-vdW-DF2": {"bonded": "C to 1 Ni (×2)", "bonds_to_the_slab_Å": {"C1–Ni(s)": [2.09], "C3–Ni(s)": [2.09]}, "own_bonds_Å": {"C1–C3": 1.4, "C3–C5": 1.52, "C5–C8": 1.54, "C1–C11": 1.52, "C8–C11": 1.54}, "bader_charge_e": -0.06, "bader_charges_e": {"C1": -0.12, "C3": -0.11, "C5": 0.04, "C8": 0.04, "C11": 0.04}, "work_function_eV": {"clean": 4.95, "with_it": 4.25}, "d_band_centre_of_the_bonded_atoms_when_clean_eV": -1.33, "largest_move_of_a_slab_atom_Å": 0.14, "wavenumbers_cm-1": "57 74 82 170 213 242 308 449 579 721 773 795 829 883 893 930 936 1003 1014 1071 1076 1156 1186 1201 1260 1261 1306 1351 1409 1418 1438 2639 2899 2906 2964 2976 3010 3067 3083", "poses_and_their_eV_above_it_on_the_structures_mesh": [["C to 1 Ni (×2)", 0.0], ["C to 1 Ni (×2)", 0.08], ["C to 2 Ni; C to 1 Ni", 0.31], ["C to 1 Ni (×2)", 0.4]], "structure_Å": "C1 0.00 0.00 2.05; H2 -1.06 0.24 2.08; C3 1.01 0.97 2.13; H4 0.81 2.03 2.24; C5 2.26 0.36 2.74; H6 3.20 0.69 2.28; H7 2.30 0.67 3.81; C8 2.03 -1.16 2.65; H9 2.50 -1.73 3.45; H10 2.49 -1.54 1.69; C11 0.50 -1.33 2.57; H12 0.09 -1.47 3.59; H13 0.20 -2.21 1.98; Ni(s) 0.61 0.57 0.13"}, "run_times": ["a search for a fragment's poses with the learned potential PET-MAD (85 atoms): 849 s on 16 vCPUs (AMD EPYC).", "relaxations with a learned potential, and not DFT (85 atoms): 35 s on one shared H100.", "rev-vdW-DF2 relaxation of a slab, 6 runs (72 to 85 atoms): 23 to 416 s each on 16 vCPUs (AMD EPYC).", "rev-vdW-DF2 single point on a slab, with a search for lower electronic states, 3 runs (72 to 85 atoms): 21 to 385 s each on 16 vCPUs (AMD EPYC).", "r²SCAN+rVV10 single point on a slab, with a search for lower electronic states, 2 runs (72 to 85 atoms): 89 to 122 s each on 16 vCPUs (AMD EPYC).", "optB88-vdW single point on a slab, with a search for lower electronic states, 2 runs (72 to 85 atoms): 32 to 60 s each on 16 vCPUs (AMD EPYC, Intel Xeon).", "RPBE single point on a slab, with a search for lower electronic states, 2 runs (72 to 85 atoms): 26 to 51 s each on 16 vCPUs (AMD EPYC).", "rev-vdW-DF2 force constants of an adsorbate by finite differences in the DFT code, 3 runs (85 atoms): 284 to 624 s each on 16 vCPUs (AMD EPYC)."]}